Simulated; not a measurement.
{"formula": "SrRuSbO6", "space_group": "P312", "property": "effective masses", "method": {"name": "r²SCAN without spin–orbit coupling or phonons, as the bare bands' conductivity masses, averaged over each edge's carriers at 300 K", "program": "The DFT code and BoltzTraP2 26.3.1", "known_error": "We have no test on magnets or on bands as narrow as its electrons' and holes', whose masses depend strongly on the functional, and whose real carriers often hop as small polarons."}, "notes": ["A carrier's mass is the harmonic mean over directions.", "The distance to the next band is the least at one k-point, among the states within 0.1 eV of the edge.", "The masses are averaged over magnetic domains.", "Spin–orbit coupling on its heavy atoms can change the masses markedly.", "The moments are held in their order, which a real crystal may have lost at 300 K. Another order, even of nearly the same energy, can halve or double a heavy mass.", "Values are capped at 50 mₑ. A heavier mass is only rough, and the interpolation's noise can make it far too light.", "The remaining notes are on the crystal's structure and ground state.", "The magnetic orders were compared without spin–orbit coupling, which is strong on Ru, and can change which is lowest.", "r²SCAN can choose the wrong magnetic order, or give one to a crystal that really has none."], "caution": "Some of these results are doubtful; see the notes after them.", "values": {"electron_mass_mₑ": 3.1, "electron_masses_by_direction_mₑ": {"in the ab plane": 2.1, "along c": "over 50"}, "electron_density_of_states_mass_mₑ": 8.2, "effective_density_of_conduction_states_at_300_K_per_cm3": 5.9e+20, "distance_to_the_next_conduction_band_of_its_spin_eV": 0.27, "hole_mass_mₑ": 8.6, "hole_masses_by_direction_mₑ": {"in the ab plane": 6.2, "along c": 36}, "hole_density_of_states_mass_mₑ": 11, "effective_density_of_valence_states_at_300_K_per_cm3": 9.4e+20, "distance_to_the_next_valence_band_of_its_spin_eV": 0.04}, "structure": {"cell": {"a": 5.244, "c": 5.373}, "sites": [["Sr", "1a", 0, 0, 0], ["Ru", "1d", "1/3", "2/3", 0.5], ["Sb", "1f", "2/3", "1/3", 0.5], ["O", "6l", 0.0053, 0.3781, 0.7024]], "relaxed_in": "r²SCAN", "starting_structure": "a calculated one from the Alexandria database"}, "ground_state": {"method": "r²SCAN", "program": "dft", "energy_above_hull_meV_per_atom": 22, "magnetic_order": "antiferromagnetic"}, "notes_on_the_results": {"notes": ["Electrons: 2.11 mₑ in the ab plane and 62 along c, with a harmonic mean of 3.11. Their density-of-states mass, with all bands and valleys, is 8.22 mₑ. At the edge's own wavevector, the next band of its spin lies 0.36 eV higher. Among the states within 0.1 eV of the edge, that vertical distance falls to about 0.27 eV.", "The gap of these bands, 1.31 eV, is well under HSE06's, 2.62, so their edges may be other states than the real ones, or have other shapes.", "The magnetic cell is twice as large as the crystal's primitive cell. That folds the bands, so the next band can be the same one, brought from another wavevector.", "The remaining notes are on the crystal's structure and ground state.", "A non-collinear magnetic order, of which none was calculated, is likely to be lower.", "Without a U, the gap in r²SCAN of a compound with moments on an open d shell can be several times too narrow."]}, "run_times": {"this_property": ["r²SCAN single point with band energies, 6 runs (18 atoms, 144 k-points, spin-polarised): from 18 s (bands at 1 k-point) to 95 s (bands at 262 k-points) on 16 vCPUs (AMD EPYC), summing to 6.2 min.", "BoltzTraP2, band interpolation and Boltzmann transport (18 atoms, 12 bands, 585 irreducible k-points): 9 s on 4 vCPUs (AMD EPYC).", "Together these used 99 vCPU-minutes."]}}